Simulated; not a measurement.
{"formula": "KCu4AsS4", "space_group": "P2_1", "property": "relaxed structure and ground state", "method": {"name": "r²SCAN+D4", "program": "dft", "in_general": "The crystal is relaxed with density functional theory in a plane-wave PAW code, using r²SCAN+D4, with spin. That is r²SCAN, a meta-GGA functional, with the D4 correction for dispersion forces. DFT starts from a learned potential's guess (PET-MAD or PET-OMat) where that lies near the starting structure, and from the starting structure too where the guess goes far. A few collinear magnetic orders are tried wherever a moment survives, and the relaxation keeps the starting symmetry unless such an order lowers it. All this is at 0 K, for perfectly ordered crystals, without zero-point energy, spin–orbit coupling or a Hubbard U. D4 adds an attraction between pairs of atoms, whose strength goes by their elements, their numbers of neighbours and their estimated charges, and a term for triples. For many elements the pairs' strength can change abruptly with the number of neighbours, which put steps of up to 40 meV per atom in the energies of their measured crystals as we scaled the cells. Such steps turned up with Be, Na, Mg, K, Ca, Cr, Mn, Fe, Co, Ni, Rb, Sr, Tc, Ru, Pd, In, Sn, Cs, Ba, Eu, Re, Os, Tl and Pb, though seldom with some of them. Smaller ones, of up to about 7 meV per atom, also turned up with some of the other elements, most often Mo and W."}, "notes": ["The dispersion term of r²SCAN+D4 can change abruptly with an atom's number of neighbours. As we scaled measured crystals' cells, this put steps of up to 12 meV per atom in the energies of some with K. We didn't check this crystal or its elements' references for such a step. One could make its cell and energy wrong."], "structure": {"cell": {"a": 6.452, "b": 6.342, "c": 9.507, "beta": 102.63}, "sites": [["K", "2a", 0.1767, 0, 0.1366], ["Cu", "2a", 0.1346, 0.4909, 0.3885], ["Cu", "2a", 0.207, 0.1419, 0.5461], ["Cu", "2a", 0.4252, 0.1153, 0.8742], ["Cu", "2a", 0.4783, 0.8501, 0.5171], ["As", "2a", 0.3013, 0.639, 0.7472], ["S", "2a", 0.0363, 0.4404, 0.6024], ["S", "2a", 0.1123, 0.9059, 0.8095], ["S", "2a", 0.3409, 0.4373, 0.9493], ["S", "2a", 0.4388, 0.6221, 0.3399]], "relaxed_in": "r²SCAN+D4", "starting_structure": "a measured one from the Crystallography Open Database", "before_relaxation": {"space_group": "P2_1", "cell": {"a": 6.616, "b": 6.387, "c": 9.557, "beta": 103.38}, "sites": [["K", "2a", 0.1787, 0, 0.1367], ["Cu", "2a", 0.1379, 0.4965, 0.3891], ["Cu", "2a", 0.2065, 0.1414, 0.5634], ["Cu", "2a", 0.426, 0.1211, 0.8755], ["Cu", "2a", 0.4773, 0.8515, 0.5144], ["As", "2a", 0.2947, 0.6365, 0.7478], ["S", "2a", 0.035, 0.4436, 0.6034], ["S", "2a", 0.1169, 0.9042, 0.8069], ["S", "2a", 0.3341, 0.4398, 0.9491], ["S", "2a", 0.4385, 0.6191, 0.3415]]}}, "values": {"volume_Å3_per_atom": 18.98, "density_g_per_cm3": 4.34, "formation_energy_eV_per_atom": -0.456, "band_gap_eV": 1.39, "least_direct_gap_eV": 1.43, "magnetic_order": "none"}, "measured": ["Measured at an unlisted temperature: a = 6.616 Å, b = 6.387 Å, c = 9.557 Å and β = 103.38° (Yao et al., Journal of Solid State Chemistry, 2012; COD 1562758). The relaxed volume is 3.4% smaller. In the measured cell, the relaxed fractional coordinates put every atom within 0.17 Å of its measured place."], "notes_on_the_results": {"notes": ["Relaxed KCu₄AsS₄: space group P2_1, 20 atoms in the primitive cell, 18.98 Å³ per atom, 4.34 g/cm³", "Neighbours: K has 7 S at 3.10 to 3.58 Å, 2 Cu at 3.33 and 3.56 Å and 1 As at 3.42 Å [1 more As at 3.61 Å]. Cu1 has 4 S (3 at 2.25 to 2.28 and 1 at 3.06 Å) and 3 Cu (1 at 2.60, 1 at 2.62 and 1 at 2.66 Å) [CuS₄, with angles of 86 to 131°; 1 more S at 3.67 Å]. Cu2 has 4 S (1 at 2.26, 2 at 2.31 and 1 at 3.09 Å) and 4 Cu (3 at 2.60 and 1 at 2.66 Å). Cu3 has 4 S at 2.27 to 2.39 Å [CuS₄ tetrahedron, angles 104 to 114°]. Cu4 has 2 S at 2.19 Å (166° apart), 3 Cu (2 at 2.60 and 1 at 2.62 Å) and 1 As at 3.00 Å. As has 3 S (1 at 2.24, 1 at 2.28 and 1 at 2.32 Å), 2 Cu at 3.00 and 3.29 Å and 1 K at 3.42 Å. S1 has 4 Cu (3 at 2.26 to 2.31 and 1 at 3.06 Å), 1 As at 2.32 Å and 1 K at 3.11 Å. S2 has 1 As at 2.24 Å, 3 Cu (1 at 2.25, 1 at 2.38 and 1 at 3.09 Å) and 2 K at 3.10 and 3.28 Å. S3 has 2 Cu at 2.27 and 2.29 Å, 1 As at 2.28 Å and 3 K (1 at 3.28, 1 at 3.41 and 1 at 3.58 Å). S4 has 5 Cu at 2.19 to 2.39 Å and 1 K at 3.30 Å.", "DFT ends in this structure both from the starting structure and from a learned potential's guess.", "Formation energy: −0.456 eV per atom, from bcc K (space group Im-3m), fcc Cu (space group Fm-3m), grey As (space group R-3m) and orthorhombic S₈ (space group Fddd).", "Magnetism: no moments survive from a start with parallel spins.", "Band gap (r²SCAN+D4): 1.39 eV, indirect, from a point near k = (0.15, 0, −0.1) to the zone-boundary point k = (0, 0, 0.5). The least direct gap is 1.43 eV, at a point near k = (0.2, 0, −0.17). Here k is in the reciprocal axes of the conventional cell."]}, "run_times": {"this_calculation": ["r²SCAN+D4 single point, 2 runs (20 atoms, 24 k-points, spin-polarised): 53 to 54 s each on 4 vCPUs (Intel Xeon).", "r²SCAN+D4 single point (20 atoms, 96 k-points): 15 s on 16 vCPUs (AMD EPYC).", "r²SCAN+D4 relaxation, 2 runs (20 atoms): 16 s (18 k-points, 6 steps) and 20 s (24 k-points, 8 steps) on 16 vCPUs (Intel Xeon).", "r²SCAN+D4 single point with band energies, 2 runs (20 atoms, 24 k-points): 14 s (bands at 22 k-points) and 25 s (bands at 76 k-points) on 16 vCPUs.", "r²SCAN+D4 single point with band energies (20 atoms, 24 k-points, bands at 11 k-points): 33 s on 4 vCPUs (Intel Xeon).", "Together these used 33 vCPU-minutes."]}}